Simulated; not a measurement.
{"formula": "Nd3Au3Bi4", "space_group": "I-43d", "property": "refractive index and optical absorption", "method": {"name": "r²SCAN+rVV10 by independent particles, moved to HSE06's gap, without excitons, local fields, phonons or spin–orbit coupling", "program": "our DFT code"}, "notes": ["Coordinates of k are in the reciprocal axes of the conventional cell.", "The remaining notes are on the crystal's structure and ground state.", "Nd is calculated as trivalent, with its 4f electrons held in the core, so their moment and levels are left out. Its PAW file is pslibrary's, regenerated with an added f projector that was set by agreement with VASP.", "Without spin–orbit coupling, the gap in r²SCAN+rVV10 of a compound of Pb, Bi or Po can be far wider than the real one, as it is in PbTe and Bi₂Te₃."], "caution": "Some of these results are doubtful; see the notes after them.", "values": {"refractive_index_at_long_wavelengths": 5.21, "electronic_permittivity": 27.2, "refractive_index_at_589_nm": 4.71, "abbe_number": null, "onset_of_direct_absorption_at_1_per_μm_eV": 1.08, "onset_above_band_gap_eV": 0.32, "onset_of_direct_absorption_at_10_per_μm_eV": 1.2, "direct_absorption_at_589_nm_per_μm": 69, "efficiency_of_an_ideal_solar_cell_0.5_μm_thick_by_direct_absorption_percent": 20.5}, "structure": {"cell": {"a": 10.212}, "sites": [["Nd", "12a", 0.375, 0, 0.25], ["Au", "12b", 0.875, 0, 0.25], ["Bi", "16c", 0.0887, 0.0887, 0.0887]], "relaxed_in": "r²SCAN+rVV10", "starting_structure": "a calculated one from the Materials Project"}, "ground_state": {"method": "r²SCAN+rVV10", "program": "our DFT code", "energy_above_hull_meV_per_atom": 0, "magnetic_order_without_4f_moments": "none"}, "notes_on_the_results": {"notes": ["Every transition is moved up by 0.19 eV, which makes the least direct gap 0.81 eV, as in HSE06. The band gap in HSE06 is 0.76 eV, and without phonons nothing is absorbed between the two.", "The transition across r²SCAN+rVV10's least direct gap, at a point near k = (0.58, 0, 0), is weak: its Kane energy 2|p|²/m is 0.06 eV, as a mean over polarisations. That is summed over the 2 transitions within about 0.03 eV of the lowest. The first transition at that point whose mean Kane energy is 1 eV or more lies 0.46 eV higher.", "Up to 8 eV, the mean ε₂, smoothed by 0.1 eV, has peaks of 42 at 1.8 eV and 5.8 at 6.2 eV.", "Light of 589 nm lies above the direct gap, so the index there is the real part of a complex one, which we haven't tested and which can change fast with the wavelength. The index doesn't rise from 656 nm to 486, where it is 5.36 and 3.74, so it has no Abbe number.", "Sunlight (AM1.5G) offers 57.1 mA/cm² above the band gap of 0.76 eV, of which a film 500 nm thick on a mirror, with no reflection at its front, absorbs 47.0. With only the radiative loss of a perfect absorber with that gap, a film's efficiency would be 20.5%.", "With Bi, spin–orbit coupling could lower the edge by anything from almost nothing to about 1.2 eV, and no value from this spectrum is corrected for that. If p, d or f levels of Au and Bi form a band edge, spin–orbit coupling mixes them, which can brighten a weak or forbidden transition, though not one that parity forbids. The 4f electrons of Nd are held in the core, so every transition from or to them is missing, and the real crystal can absorb light below these onsets.", "Spin–orbit coupling, which is left out, may take much of so narrow a gap or invert it, which would make this spectrum's edge false.", "The onsets share the error of HSE06's gap. We have no test on a narrow gap among heavy atoms with 4f electrons in the core, and in our tests on 56 compounds of Tl, Pb or Bi, HSE06 without spin–orbit coupling missed the measured gap by 0.5 eV on average, and was usually too wide.", "The remaining notes are on the crystal's structure and ground state.", "A further run in VASP shows that spin–orbit coupling may open, close or invert a gap in the ground state."], "on_the_method": {"known_error": "We have no test with 4f electrons held in the core, and in our tests on 54 other crystals with direct gaps over 1.2 eV, it missed the refractive index measured below the gap by 3% on average."}}, "run_times": {"this_property": ["Our DFT code, HSE06 single point with band energies (20 atoms, 3×3×3 k-mesh, bands at 5 k-points): 6.6 min on 16 vCPUs (AMD EPYC).", "Our DFT code, r²SCAN+rVV10 single point with independent-particle optics, 2 runs (20 atoms, 4×4×4 k-mesh): 92 s (1 k-point for the optics, 61 empty bands) and 9.6 min (126 empty bands, k·p interpolation between the k-points) on 4 vCPUs (AMD EPYC).", "Together these used 2.5 vCPU-hours."]}}